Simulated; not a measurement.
{"series": "added Cl (4 for each (1×1) cell), on bare (110) faces of the class: compound semiconductor", "what_changes": "the material, and with it the slab's cell and thickness", "about": "These values are gathered from the members' own records, and the series may have further members that aren't given here. A pair of members is compared in the methods that have both. The methods disagree on it if two put it in opposite orders, each by more than any stated margin, and it's otherwise too close to tell if one is within that margin. Signs are counted likewise. A percentage is null where the mean size is within the margin. Agreement between methods doesn't show that they're right.", "quantities": [{"quantity": "the mean energy of 1/2 Cl₂(g) → Cl(surface), in eV", "methods_and_checks": ["r²SCAN+rVV10, on the lowest structures that a search on learned potentials and DFT's relaxations found. A mean or a change counts from the starting surface. RPBE, rev-vdW-DF2 and HSE06 are single points on the r²SCAN+rVV10 structures and lattice, and of those only rev-vdW-DF2 has dispersion. The cell keeps the untreated lattice, so a modified layer can be strained. Energies have no zero-point, thermal or spin–orbit terms, and none is a barrier. Against measurements, r²SCAN+rVV10 overbound atoms on metals by a mean 12% of their bonds (28% for halogens), where RPBE erred by 5%, and its shifts of levels were off by 38%. Both missed our marks. No binding energy was checked on a semiconductor."], "members": [{"member": "bare GaAs(110), at 17.7 per nm²", "note": "Back bonds broken in the cell: 21. Added atoms that lie beneath a neighbour: 8. Atoms other than H, N, O, S and halogens that lie over 1.2 Å from the starting places that they best match: 6 As (up to 5.2 Å; 1 lifted by over 1.5 Å, and at most 3.7) and 6 Ga (up to 7.4 Å; 6 lifted by over 1.5 Å, and at most 6.7). With so many moved, another matching of the atoms could give far fewer broken and new bonds. New bonds among the surface's own atoms: 8 As–As and 1 As–Ga.", "r²SCAN+rVV10": -1.51, "RPBE": -1.11, "rev-vdW-DF2": -1.39, "HSE06": -1.28}, {"member": "bare InP(110), at 16.3 per nm²", "note": "Back bonds broken in the cell: 16. Added atoms that lie beneath a neighbour: 6. Atoms other than H, N, O, S and halogens that lie over 1.2 Å from the starting places that they best match: 6 In (up to 1.4 Å) and 6 P (up to 7.5 Å; 6 lifted by over 1.5 Å, and at most 5.5). With so many moved, another matching of the atoms could give far fewer broken and new bonds. New bonds among the surface's own atoms: 4 P–P.", "r²SCAN+rVV10": -1.62, "RPBE": -1.14, "rev-vdW-DF2": -1.47, "HSE06": -1.35}, {"member": "bare In₀.₅Ga₀.₅As(110), at 16.5 per nm²", "note": "Back bonds broken in the cell: 19. Added atoms that lie beneath a neighbour: 8. Atoms other than H, N, O, S and halogens that lie over 1.2 Å from the starting places that they best match: 6 As (up to 3.5 Å; 2 lifted by over 1.5 Å, and at most 1.7), 3 Ga (up to 6.4 Å; 3 lifted by over 1.5 Å, and at most 5.0) and 3 In (up to 1.8 Å). With so many moved, another matching of the atoms could give far fewer broken and new bonds. New bonds among the surface's own atoms: 6 As–As and 1 As–In.", "r²SCAN+rVV10": -1.59, "RPBE": -1.12, "rev-vdW-DF2": -1.44, "HSE06": -1.33}], "agreement": {"margin": 0.03, "all methods": {"on_each_member's_sign": {"agree": 3, "disagree": 0}, "on_each_pair's_order": {"agree": 0, "disagree": 0, "too_close_to_tell": 3}}, "RPBE against r²SCAN+rVV10": {"on_each_member's_sign": {"agree": 3, "disagree": 0}, "on_each_pair's_order": {"agree": 0, "disagree": 0, "too_close_to_tell": 3}, "mean_difference": 0.45, "mean_absolute_difference_as_percent_of_the_mean_size": 28.6, "mean_absolute_difference_in_changes_between_members_as_percent_of_their_mean_size": 72.7}, "rev-vdW-DF2 against r²SCAN+rVV10": {"on_each_member's_sign": {"agree": 3, "disagree": 0}, "on_each_pair's_order": {"agree": 2, "disagree": 0, "too_close_to_tell": 1}, "mean_difference": 0.14, "mean_absolute_difference_as_percent_of_the_mean_size": 8.9, "mean_absolute_difference_in_changes_between_members_as_percent_of_their_mean_size": 27.3}, "HSE06 against r²SCAN+rVV10": {"on_each_member's_sign": {"agree": 3, "disagree": 0}, "on_each_pair's_order": {"agree": 2, "disagree": 0, "too_close_to_tell": 1}, "mean_difference": 0.253, "mean_absolute_difference_as_percent_of_the_mean_size": 16.1, "mean_absolute_difference_in_changes_between_members_as_percent_of_their_mean_size": 36.4}}}, {"quantity": "the rise of the vacuum level over the slab's inside, in eV", "methods_and_checks": ["r²SCAN+rVV10, on the lowest structures that a search on learned potentials and DFT's relaxations found. A mean or a change counts from the starting surface. RPBE, rev-vdW-DF2 and HSE06 are single points on the r²SCAN+rVV10 structures and lattice, and of those only rev-vdW-DF2 has dispersion. The cell keeps the untreated lattice, so a modified layer can be strained. Energies have no zero-point, thermal or spin–orbit terms, and none is a barrier. Against measurements, r²SCAN+rVV10 overbound atoms on metals by a mean 12% of their bonds (28% for halogens), where RPBE erred by 5%, and its shifts of levels were off by 38%. Both missed our marks. No binding energy was checked on a semiconductor. A rebuilt layer's shift of levels depends on the structure that its search ended in, which all the methods share. In 76 such layers a second search moved it by a mean 22% (0.24 eV) in r²SCAN+rVV10, and by up to 2 eV, with a change of sign. It moved 78 plain overlayers' shifts by a mean 4%, and seven of those by 0.05 to 0.5 eV."], "members": [{"member": "bare GaAs(110), at 17.7 per nm²", "r²SCAN+rVV10": 1.66, "RPBE": 1.69, "rev-vdW-DF2": 1.66, "HSE06": 1.75}, {"member": "bare InP(110), at 16.3 per nm²", "RPBE": 1.54, "rev-vdW-DF2": 1.48, "HSE06": 1.71}, {"member": "bare In₀.₅Ga₀.₅As(110), at 16.5 per nm²", "r²SCAN+rVV10": 1.94, "RPBE": 1.95, "rev-vdW-DF2": 1.92, "HSE06": 2.06}]}]}